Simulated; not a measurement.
{"step": "Ir(acac)(CO)2* → Ir(acac)(CO)* + CO*", "covered_by": "acac*, 3 in the cell, or 1.6 a nm²", "abbreviations": {"acac": "acetylacetonate, C5H7O2"}, "face": "Ir(211)", "about": "Part of a network of reactions for the thermal atomic layer deposition of Ir on itself. The slab was cut from the crystal at rev-vdW-DF2's lattice (a = 3.859 Å), and is 8.5 Å thick, with its lowest 50% of atoms held. It has (111) terraces three atoms wide, between (100) steps. In rev-vdW-DF2's tests of this slab with Cl, CO and an adatom, a finer k-mesh than the energies' moved an energy of adsorption by up to 0.008 eV (0.4%), a wider cell (where the site was the same) by 0.009 eV (0.5%), and more held layers by 0.02 eV (1.2%), where the percentages are of those energies' mean size.", "method": "Plane-wave PAW DFT in our DFT code. rev-vdW-DF2 made the structures and vibrations, from starts that learned potentials proposed, and r²SCAN+rVV10, optB88-vdW and RPBE are single points on those structures. optB88-vdW is close kin to rev-vdW-DF2, so their agreement shows little. RPBE has no dispersion, so it binds large fragments too weakly, to the slab and to each other. A star marks what is adsorbed. Energies are electronic, with no zero-point energy unless they say so. PET-MAD ran with D3 dispersion. The slab is Ir120, with its lowest 60 atoms held, in a cell of 1.82 nm² by 27.5 Å, with a dipole correction. Its k-mesh is 2×2 shifted for structures and 2×2 shifted for energies, which are extrapolated from a Gaussian smearing of 0.2 eV. Each energy had a search for lower electronic states. rev-vdW-DF2's also tested for a magnet, and the other methods have spin only where it found one. In a bond or a structure the slab's atoms are marked (s) and the layer's (l), and z is from the slab's highest atom under the layer alone. Atoms count as bonded within 1.22 times the sum of their covalent radii plus 0.1 Å, and hollows of different stacking aren't told apart. Wavenumbers are with the slab held still, so by the reduced mass the stretch of a bond to one of its atoms is too low, by up to about half where that atom is much the lighter. The layer is held still too, so the stretch of a heavy atom's bond to one of its light atoms can be several times too low. The layer's copies are spectators, and whatever the equation names is added to them. Every structure has that same count, which stay whole on the slab but are arranged anew, and its energy is taken against the layer alone, as its own search arranged it, which needn't be the lowest way. What is added can squeeze the spectators into the rest of a small cell, which can cost more than on a wide face at this coverage. Only a metal atom that is added, bare or in a complex, may bond to spectators, and not if one of its ligands is their like. Any other bond to one counts as another species, and so as another step. Whether such a layer would form, or last at a process's temperature, isn't tested here. Each reactant and product is at its lowest found, in a cell of its own with the whole layer. But Ir(acac)(CO)2* was sought by landing the free molecule, so a lower form may lie behind a barrier. A path may pass through such a form, and the values still count from the given one.", "the_layer_alone_in_rev-vdW-DF2": {"copies_by_their_bonds": {"C to 1 Ir (×2); O to 1 Ir (×2)": 2, "C to 1 Ir (×3); O to 1 Ir (×2)": 1}}, "search": "The learned potential PET-MAD began 18 scans and 40 guesses with the bonds half made, tried tops in 80 further arrangements of the spectators, and refined the lowest. DFT tried 2 of its lowest paths, and a lower one may exist. Moves between sites, of the spectators too, are taken to be faster than the step.", "known_errors": ["Against 15 barriers of small molecules on Ru, Rh, Ir and NiAl, derived from measurements (three are those of functionals that match molecular beams, one of them RPBE), the mean absolute error was 0.41 eV (46% of the mean size) in rev-vdW-DF2, 0.50 (55%) in r²SCAN+rVV10, 0.35 (39%) in optB88-vdW and 0.16 (18%) in RPBE. On average rev-vdW-DF2 put the 7 from the gas 0.56 eV (77%) too low, the 5 splittings on the surface 0.29 eV (31%) too low and the 3 recombinations 0.28 eV (22%) too high. In rev-vdW-DF2, 29 differences between them of over 0.2 eV (0.87 on average) were 58% off, and 86% had the right sign. So rev-vdW-DF2 missed our pass mark (0.2 eV and 25%, with differences under 50% off and 85% right in sign). RPBE met it. Trends between faces are barely tested. No measured case had a halogen, a precursor or a large ligand, or was on Mo or a silicide.", "In all 26 whole reactions that were checked against tabulated enthalpies (of metal halides, carbonyls and RuO₄), all four methods put the way from the gaseous precursor to the film too far uphill, by a mean 1.6 to 1.9 eV a molecule (47% to 57% of the mean size). Their spread doesn't show this error, and how it's shared among the steps is unknown.", "That check is of clean faces. Among spectators only two values were checked, water's binding among O on Ru and CO's barrier to burning among O on Rh (with 0.44 of a layer, against the measured 0.5), and the mean absolute error was 0.18 eV (20% of the mean size) in rev-vdW-DF2, 0.33 (37%) in r²SCAN+rVV10, 0.18 (21%) in optB88-vdW and 0.27 (30%) in RPBE. These are too few for a pass.", "A lower arrangement may exist. A fragment that is no step's reactant has seldom had such a start.", "Of 161 random states and tops on covered faces, a search twice as long from another seed found one lower by over 0.1 eV for 29 (18%), by 1.12 eV at most, and only a higher one for 25. It found one for 1 of the 2 that had none.", "In 14 random cases with no spin in the narrower cells, VASP's r²SCAN+rVV10 gave the saddles' heights over their two ends within 0.008 eV of this program's on average (1.0% of their mean size), and 0.04 eV at worst."], "outcome": "The top is a saddle that was converged on DFT's forces, with a negative curvature along its mode. DFT relaxations from its two sides gave the structures before and after it. Those could stop at 0.05 eV/Å, so either may be a shelf and no true minimum.", "top_above_the_reactants_eV": {"covered": {"rev-vdW-DF2": 0.0, "r²SCAN+rVV10": 0.01, "optB88-vdW": -0.01, "RPBE": -0.07, "range": "0.08 eV, of values near zero (0.02 eV without RPBE)"}, "clean": {"rev-vdW-DF2": 0.02, "r²SCAN+rVV10": 0.0, "optB88-vdW": 0.01, "RPBE": -0.01}}, "top_above_the_free_molecule_eV": {"covered": {"rev-vdW-DF2": -3.41, "r²SCAN+rVV10": -4.07, "optB88-vdW": -3.48, "RPBE": -0.6, "range": "3.47 eV, 120% of their mean size (0.66 eV without RPBE)", "signs": "agree"}, "clean": {"rev-vdW-DF2": -4.34, "r²SCAN+rVV10": -5.09, "optB88-vdW": -4.24, "RPBE": -1.99}}, "rise_of_the_top_from_the_clean_face_eV": {"rev-vdW-DF2": 0.92, "r²SCAN+rVV10": 1.02, "optB88-vdW": 0.76, "RPBE": 1.39, "range": "0.63 eV, 62% of their mean size (0.26 eV without RPBE)", "signs": "agree"}, "entrance": "PET-MAD pressed the molecule through the layer onto the slab and lifted it off in several ways, and DFT relaxed only the highest point of the lowest one or two, with the height of its centre held and springs that keep its bonds from stretching far, which can raise it. A point whose layer then moved by over 0.8 Å is passed over, so the easiest way in may be lower. It lay 4.1 Å from the slab, and at -0.42 eV against the free molecule in rev-vdW-DF2. So no clear barrier over the gas was seen, but the potential may hide one further in. The layer moved by up to 0.4 Å in that relaxation, so a point further in may lie higher.", "rates": {"about": "By transition-state theory, at kT/h over the highest in free energy of the top and the two sides, with no tunnelling, diffusion or count of equivalent paths. Where two fragments meet, a constant is per site, and is to be multiplied by both coverages. The adsorbate's atoms vibrate harmonically on a rigid slab, with imaginary modes and those under 50 cm⁻¹ raised to that, which understates the entropy of what is loosely bound. They leave out the layer's own vibrations and the entropy of its arrangements. The products apart have no energy here, so no rise to them is counted.", "°C": [200, 300, 400], "forward": {"rev-vdW-DF2_zero_point_change_to_the_top_eV": -0.01, "rev-vdW-DF2_prefactor_over_the_top_at_300_°C_per_s": "5.1e+12", "log10_rate_constant_per_s": {"rev-vdW-DF2": [12.8, 12.8, 12.8], "r²SCAN+rVV10": [12.7, 12.8, 12.8], "optB88-vdW": [12.9, 12.9, 12.9], "RPBE": [13.0, 13.1, 13.1], "range": [0.3, 0.3, 0.3], "range_without_RPBE": [0.2, 0.1, 0.1]}}, "from_the_gas": {"about": "Of an ideal gas that is trapped at every collision, and then either leaves or takes this step, on 15 sites a nm². It assumes a free way to where the path begins, which may be a ready hole in the layer, so the real chance may be orders of magnitude lower.", "collisions_per_site_and_s_at_10_Pa": [4300.0, 3900.0, 3600.0], "log10_chance_per_collision_if_the_way_in_is_free": {"rev-vdW-DF2": [0.0, 0.0, 0.0], "r²SCAN+rVV10": [0.0, 0.0, 0.0], "optB88-vdW": [0.0, 0.0, 0.0], "RPBE": [-0.7, -1.4, -1.9], "range": [0.7, 1.4, 1.9], "range_without_RPBE": [0.0, 0.0, 0.0]}}}, "in_rev-vdW-DF2": {"apart": {"Ir(acac)(CO)2*": "Ir to 5 Ir; O to 1 Ir; C to 1 Ir (×2)"}, "along_the_path": {"before": {"eV_against_the_top_on_the_structures_mesh": -0.01, "parting_Ir1–C16_Å": 2.13, "bonded": "Ir to 5 Ir; O to 1 Ir; C to 1 Ir (×2)"}, "top": {"eV_against_the_top_on_the_structures_mesh": 0.0, "parting_Ir1–C16_Å": 2.27, "bonded": "Ir to 5 Ir; O to 1 Ir; C to 1 Ir (×2)"}, "after": {"eV_against_the_top_on_the_structures_mesh": -0.4, "parting_Ir1–C16_Å": 3.3, "bonded": "Ir to 5 Ir; O to 1 Ir; C to 1 Ir (×2)"}}, "at_the_top": {"bonds_to_the_slab_Å": {"Ir1–Ir(s)": [2.63, 2.74, 2.74, 2.79, 2.82], "O7–Ir(s)": [2.12], "C8–Ir(s)": [2.21], "C16–Ir(s)": [1.91]}, "own_bonds_Å": {"C2–C6": 1.5, "C6–O7": 1.28, "C6–C8": 1.44, "C8–C10": 1.48, "C10–C11": 1.49, "Ir1–O15": 2.15, "C10–O15": 1.26, "Ir1–C16": 2.27, "C16–O17": 1.19, "Ir1–C18": 1.85, "C18–O19": 1.17}, "bader_charge_e": -0.42, "bader_charges_e": {"Ir1": 0.44, "C2": 0.01, "C6": 0.78, "O7": -1.07, "C8": -0.14, "C10": 0.81, "C11": -0.01, "O15": -1.07, "C16": 0.79, "O17": -1.12, "C18": 0.93, "O19": -1.14}, "work_function_eV": {"the_layer_alone": 4.23, "with_it": 4.3}, "wavenumbers_cm-1": "107i 53 68 70 78 89 91 110 117 119 129 132 136 167 236 265 275 290 312 411 422 439 448 476 487 499 520 563 585 615 786 869 938 979 987 990 1013 1169 1216 1317 1336 1361 1383 1398 1423 1426 1446 1484 1766 1925 2911 2926 2994 3011 3038 3050 3072", "to_the_nearest_spectators_Å": ["H13–O(l) 2.40", "O17–H(l) 2.46", "O19–C(l) 2.88"], "structure_Å": "Ir1 0.00 0.00 0.85; C2 -4.94 1.60 2.98; H3 -5.87 1.83 2.44; H4 -4.81 0.51 3.06; H5 -5.02 2.02 4.00; C6 -3.76 2.23 2.30; O7 -3.90 3.43 1.86; C8 -2.51 1.54 2.15; H9 -2.47 0.57 2.66; C10 -1.24 2.27 2.34; C11 -1.15 3.70 2.77; H12 -2.08 4.07 3.22; H13 -0.30 3.83 3.44; H14 -0.94 4.33 1.89; O15 -0.15 1.66 2.20; C16 -1.50 -1.38 1.84; O17 -1.62 -1.57 3.01; C18 1.21 -0.92 1.90; O19 1.87 -1.52 2.65; Ir(s) 0.32 -1.21 -1.47; Ir(s) -0.22 1.50 -1.44; Ir(s) 2.22 0.59 -0.74; Ir(s) -2.48 1.04 0.00; Ir(s) -1.98 -1.71 0.02; Ir(s) -3.08 3.69 -0.07; O(l) 1.56 5.35 3.30; H(l) -2.88 -3.68 2.92; C(l) 4.74 -1.67 2.67"}}, "notes": ["Where a top lies below the reactants or the products, the barrier is only the rise to the higher of those."], "run_times": ["a search for a fragment's layers with the learned potential PET-MAD (260 atoms): 10,130 s on 16 vCPUs (AMD EPYC).", "anneals by molecular dynamics, and relaxations with a learned potential, and not DFT (162 atoms): 131 s on one shared H100.", "relaxations with a learned potential, and not DFT (162 atoms): 2 s on one shared H100.", "rev-vdW-DF2 relaxation of a slab in our DFT code, 5 runs (162 atoms): 811 to 1,694 s each on 16 vCPUs (AMD EPYC).", "rev-vdW-DF2 single point on a slab in our DFT code, with a search for lower electronic states, 4 runs (162 to 181 atoms): 196 to 1,807 s each on 16 vCPUs (AMD EPYC, Intel Xeon).", "a search for a fragment's poses with the learned potential PET-MAD (139 atoms): 2,344 s on 16 vCPUs (Intel Xeon).", "a search for a step's saddles with the learned potential PET-MAD, 2 runs (139 to 181 atoms): 1,364 to 2,737 s each on 16 vCPUs (AMD EPYC).", "a search for a fragment's poses among spectators with the learned potential PET-MAD (181 atoms): 4,509 s on 16 vCPUs (Intel Xeon).", "rev-vdW-DF2 search for a saddle and its ends in our DFT code, with the learned potential PET-MAD choosing the steps (181 atoms): 2,232 s on 16 vCPUs (AMD EPYC).", "r²SCAN+rVV10 single point on a slab in our DFT code, with a search for lower electronic states, 2 runs (162 to 181 atoms): 285 to 373 s each on 16 vCPUs (AMD EPYC).", "optB88-vdW single point on a slab in our DFT code, with a search for lower electronic states, 2 runs (162 to 181 atoms): 146 to 160 s each on 16 vCPUs (AMD EPYC).", "RPBE single point on a slab in our DFT code, with a search for lower electronic states, 2 runs (162 to 181 atoms): 88 to 282 s each on 16 vCPUs (AMD EPYC, Intel Xeon).", "rev-vdW-DF2 force constants of an adsorbate by finite differences in our DFT code, 4 runs (181 atoms): 1,113 to 4,385 s each on 16 vCPUs (AMD EPYC, Intel Xeon)."]}